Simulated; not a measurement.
{"formula": "Na3Pu2HfSe6", "space_group": "C2/m", "property": "orbital make-up of the electronic states", "method": {"name": "r²SCAN+rVV10, with Löwdin's projections of the states", "program": "our DFT code", "known_error": "In our tests on 61 crystals, our DFT code and VASP agreed within 0.05 eV on a centre and 1 point on a share nine times in ten, but another choice of orbitals often changes a share by 10 to 60% of itself, and typically moves a centre by 0.1 eV, or by 0.3 for an early metal's d and 0.7 for a metal's p."}, "notes": ["Our DFT code projects the states on free atoms' orbitals, made orthogonal by Löwdin's method, and our own script averages over energy, so counts and shares are approximate.", "A shell's centre is the mean energy of the middle 80% of its filled states, over all its element's atoms, and its marks are the means around their 10% and 90% points. Its count includes its share of the bonds, so a formally empty shell has one too.", "Energies are from the Fermi level, and states are counted down to −12 eV, or −17 for Pu 6d, Hf 5d and Se 4p. A shell may have gaps between its marks, so its centre is a mean and needn't be a level. Weight in a distant band can pull a mark far out, and the centre too.", "In reality the 5f states of Pu are much changed by spin–orbit coupling and by correlation, which are left out, so their figures are only a rough guide.", "Densities of states are of both spins, and are converged to about 5%, except beside narrow peaks and in dips. Those at the Fermi level are averaged over about 0.1 eV, so beside a steep edge they take in its tail.", "The rest of the states lies in shells that aren't named, such as most elements' outer s, or in no orbital, as between the atoms. Most metals' empty p shells aren't projected on, so their neighbours' counts and shares take in part of that weight.", "The d shell of Pu is wide enough to take in part of the neighbours' states, so its weight in the filled states and at the Fermi level can be too high.", "These states are calculated without spin–orbit coupling, which would split Hf 5d and Se 4p.", "The remaining notes are on the crystal's structure and ground state.", "A partly filled 5f shell has several states in r²SCAN, and a calculation can end in one that is up to 0.1 eV per atom above the lowest, with another gap and another ranking of the magnetic orders. In our tests, r²SCAN's volumes for metals with moments on plutonium ran from 6% too small to 10% too large.", "The ground state's moments on plutonium are the spins alone, without the orbital moments that spin–orbit coupling brings. The real moments on plutonium, and their order, may be quite different, and in many such metals they vanish.", "DFT can miss strong correlation in the 5f bands of plutonium, so the real states at the Fermi level may be quite different.", "r²SCAN+rVV10 can give a metal moments that are too large, or that the real one lacks, and can choose the wrong order."], "caution": "The crystal's structure or ground state is in some doubt; see the notes after the results.", "values": {"filled_shells": {"Pu 6d": {"electrons_per_atom": 2.0, "centre_eV": null, "lower_mark_eV": null, "upper_mark_eV": -2.6}, "Pu 5f": {"electrons_per_atom": 5.5, "centre_eV": -0.95, "lower_mark_eV": -2.2, "upper_mark_eV": -0.4}, "Hf 5d": {"electrons_per_atom": 2.6, "centre_eV": null, "lower_mark_eV": null, "upper_mark_eV": -1.7}, "Se 4p": {"electrons_per_atom": 4.7, "centre_eV": -3.79, "lower_mark_eV": -5.1, "upper_mark_eV": -2.7}}, "states_at_the_fermi_level_per_eV_per_atom": 0.52, "mean_states_per_eV_per_atom_in_ranges_from_the_fermi_level": {"−1.5 to 0 eV": 0.56, "−0.3 to 0 eV": 0.28, "0 to 0.3 eV": 0.45, "0 to 1.5 eV": 0.5}, "shares_at_the_fermi_level_percent": {"Pu 5f": 73, "Hf 5d": 12, "Pu 6d": 8, "Se 4p": 4, "the rest": 3}, "states_at_the_fermi_level_per_eV_per_atom_of_its_element": {"Pu 6d": 0.26, "Pu 5f": 2.3, "Hf 5d": 0.74, "Se 4p": 0.04}}, "structure": {"cell": {"a": 7.088, "b": 12.408, "c": 7.244, "beta": 109.41}, "sites": [["Na", "2a", 0, 0, 0], ["Na", "4g", 0, 0.3292, 0], ["Pu", "4h", 0, 0.1658, 0.5], ["Hf", "2d", 0, 0.5, 0.5], ["Se", "4i", 0.2671, 0, 0.732], ["Se", "8j", 0.2323, 0.3452, 0.7328]], "relaxed_in": "r²SCAN+rVV10", "starting_structure": "a calculated one from the Alexandria database"}, "ground_state": {"method": "r²SCAN+rVV10", "program": "our DFT code", "energy_above_hull_meV_per_atom": 13, "magnetic_order": "ferromagnetic", "kind_of_order_is_decided_in_this_method": false}, "notes_on_the_results": {"notes": ["Part of Pu 6d lies far down, among the s bands, which pull its lower mark down to −13.9 eV, and can pull its centre too, which comes out at −5.66 eV, so neither is given as a value.", "Part of Hf 5d lies far down, among the s bands, which pull its lower mark down to −10.5 eV, and can pull its centre too, which comes out at −4.47 eV, so neither is given as a value.", "Within 1.5 eV of the Fermi level the density of states, per eV and atom and averaged over about 0.1 eV, is highest (1.42) at −0.65 eV. It stays above half of that from −0.78 to −0.53 eV. Within 1.5 eV of the Fermi level it is lowest (0.016) at −0.30 eV.", "The remaining notes are on the crystal's structure and ground state.", "The magnetic order is undecided, since the lowest states are too close to rank with confidence."]}, "run_times": {"this_property": ["Our DFT code, r²SCAN+rVV10 single point with density of states (12 atoms, 180 k-points, 1,210-point k-mesh for the density of states, spin-polarised): 4.3 min on 16 vCPUs (AMD EPYC)."]}}